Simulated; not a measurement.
{"formula": "Cu3PO4", "space_group": "I-42m", "property": "orbital make-up of the electronic states", "method": {"name": "r²SCAN, with Löwdin's projections of the states", "program": "our DFT code", "known_error": "In our tests on 61 crystals, our DFT code and VASP agreed within 0.05 eV on a centre and 1 point on a share nine times in ten, but another choice of orbitals often changes a share by 10 to 60% of itself, and typically moves a centre by 0.1 eV, or by 0.3 for an early metal's d and 0.7 for a metal's p."}, "notes": ["Our DFT code projects the states on free atoms' orbitals, made orthogonal by Löwdin's method, and our own script averages over energy, so counts and shares are approximate.", "A shell's centre is the mean energy of the middle 80% of its filled states, over all its element's atoms, and its marks are the means around their 10% and 90% points. Its count includes its share of the bonds, so a formally empty shell has one too.", "What a shell has below the lowest energy that is counted, as in the 2s bands of N, O and F, is left out, so its count can be short.", "Energies are from the Fermi level, and states are counted down to −12 eV. A shell may have gaps between its marks, so its centre is a mean and needn't be a level. Weight in a distant band can pull a mark far out, and the centre too.", "Densities of states are of both spins, and are converged to about 5%, except beside narrow peaks and in dips. Those at the Fermi level are averaged over about 0.1 eV, so beside a steep edge they take in its tail.", "The rest of the states lies in shells that aren't named, such as most elements' outer s, or in no orbital, as between the atoms. Most metals' empty p shells aren't projected on, so their neighbours' counts and shares take in part of that weight.", "The remaining notes are on the crystal's structure and ground state.", "r²SCAN binds monovalent Cu in oxides too weakly against divalent Cu and the metal, by about 0.1 eV for each Cu atom in our test against measurement. So it makes Cu₂O unstable against CuO and Cu, though the real one is stable.", "r²SCAN puts Cu's and Ag's filled d levels too high, so such a compound's gap is typically 0.8 to 1.5 eV too narrow, and can close."], "caution": "Some of these results are doubtful; see the notes after them.", "values": {"filled_shells": {"Cu 3d": {"electrons_per_atom": 9.9, "centre_eV": -1.02, "lower_mark_eV": -2.4, "upper_mark_eV": -0.4}, "P 3p": {"electrons_per_atom": 1.1, "centre_eV": -8.67, "lower_mark_eV": -9.2, "upper_mark_eV": -4.0}, "O 2p": {"electrons_per_atom": 5.1, "centre_eV": -6.64, "lower_mark_eV": -9.5, "upper_mark_eV": -3.8}}, "states_at_the_fermi_level_per_eV_per_atom": 0.096, "mean_states_per_eV_per_atom_in_ranges_from_the_fermi_level": {"−1.5 to 0 eV": 2.16, "−0.3 to 0 eV": 0.93, "0 to 0.3 eV": 0.023, "0 to 1.5 eV": 0.037}, "shares_at_the_fermi_level_percent": {"Cu 3d": 79, "O 2p": 16, "the rest": 5}, "states_at_the_fermi_level_per_eV_per_atom_of_its_element": {"Cu 3d": 0.2, "P 3p": 0.002, "O 2p": 0.031}}, "structure": {"cell": {"a": 4.467, "c": 8.938}, "sites": [["Cu", "2a", 0, 0, 0], ["Cu", "4d", 0, 0.5, 0.25], ["P", "2b", 0, 0, 0.5], ["O", "8i", 0.3002, 0.3002, 0.1001]], "relaxed_in": "r²SCAN", "starting_structure": "a guess, made by putting other elements into a known structure and scaling its cell"}, "ground_state": {"method": "r²SCAN", "program": "our DFT code", "energy_above_hull_meV_per_atom": 169, "magnetic_order": "none"}, "notes_on_the_results": {"notes": ["Averaged over about 0.1 eV, the curve that gives the ranges' means has 0.281 at its own Fermi level, so the figures at the Fermi level depend much on how the states are smeared and sampled.", "Within 1.5 eV of the Fermi level the density of states, per eV and atom and averaged over about 0.1 eV, is highest (3.48) at −0.65 eV. It stays above half of that from −0.78 to −0.33 eV. Within 1.5 eV of the Fermi level it is lowest (0.020) at +0.20 eV.", "The remaining notes are on the crystal's structure and ground state.", "The crystal's relaxation moved far from the starting structure."]}, "run_times": {"this_property": ["Our DFT code, r²SCAN single point with density of states (8 atoms, 9×9×9 k-mesh, 17×17×17 k-mesh for the density of states): 19 s on 16 vCPUs (AMD EPYC)."]}}